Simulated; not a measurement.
{"formula": "MgSiO3", "space_group": "Pbca", "property": "point defect", "of": {"defect": "interstitial Si"}, "method": {"name": "r²SCAN supercell at one k-point, searched from several starting structures in PBEsol, corrected for its size, and set against HSE06's band edges", "program": "VASP 6.6.1, with our DFT code for the band edges and the permittivity, and pydefect 0.10.1 for the correction", "known_error": "This sort of defect wasn't checked systematically, but donors' levels deeper than 0.1 eV were 0.4 eV from measured ones on average, and anion vacancies' 0.6 eV; formation energies were 0.5 eV off for Schottky and Frenkel pairs, nearly all in halides, and a like calculation of neutral oxygen vacancies was 0.8 eV off."}, "notes": ["Charges from +4 to 0 were calculated, in a supercell of 160 atoms whose images lie 10.2 Å apart. There, at one mean-value k-point, away from Γ, VASP relaxed 19 defect structures with PBEsol, and then, with r²SCAN, the best at each charge that the defect held. A relaxation stops, often at its first step in the second functional, once it is predicted to gain under 4 meV more in the first or 8 meV in the second, and that gain is counted. One that runs out of steps may have up to 50 meV left. The size correction (after Kumagai and Oba) uses a static permittivity of 6.5 to 7.3 by axis.", "Each charge's spin was chosen in PBEsol, at a k-point that splits degenerate levels, so a higher one may be the true one. Only its likeliest places were calculated, so a lower one may have been missed. Only the nearest neighbours are listed, so longer bonds may be left out.", "The remaining notes are on the crystal's structure and ground state.", "The gap in r²SCAN is typically 20 to 30% too narrow, by our tests."], "caution": "Some of these results are doubtful; see the notes after them.", "values": {"stable_charges": null, "transition_levels": null, "formation_energy_with_fermi_level_at_valence_band_top_eV": null, "formation_energy_with_fermi_level_in_mid_gap_eV": null}, "structure": {"cell": {"a": 5.174, "b": 18.238, "c": 8.811}, "sites": [["Mg", "8c", 0.1359, 0.1241, 0.1543], ["Mg", "8c", 0.143, 0.1232, 0.5128], ["Si", "8c", 0.0497, 0.7284, 0.6582], ["Si", "8c", 0.2004, 0.0265, 0.8373], ["O", "8c", 0.0327, 0.6833, 0.1596], ["O", "8c", 0.0412, 0.6889, 0.4973], ["O", "8c", 0.1062, 0.5525, 0.6939], ["O", "8c", 0.1674, 0.1969, 0.7213], ["O", "8c", 0.1882, 0.5674, 0.9827], ["O", "8c", 0.1987, 0.5623, 0.3402]], "relaxed_in": "r²SCAN", "starting_structure": "a measured one from the Crystallography Open Database"}, "ground_state": {"method": "r²SCAN", "program": "our DFT code", "energy_above_hull_meV_per_atom": 0, "magnetic_order": "none"}, "notes_on_the_results": {"notes": ["The band edges are HSE06's, by our DFT code, 6.8 eV apart. Aligned by the mean electrostatic potential, HSE06's valence-band top lies 0.87 eV below r²SCAN's, and its conduction-band bottom 0.22 eV above r²SCAN's, whose gap is 5.67 eV with the supercell's settings. Unless it is said below, a deep level stays put while those edges move, so its depth changes by that edge's shift.", "The defect's levels aren't settled, since at a charge of +4 and +2 a run didn't finish or didn't settle.", "The study goes on without counting those runs of the defect, so none of the numbers below is settled. As the Fermi level rises through the gap, the defect's charge goes from +4 to +2, then 0. (+4/+2) lies 2.84 eV above the valence-band top and 3.93 eV below the conduction-band bottom. It takes more than one electron at once (negative U), and there the charge +3 lies 0.54 eV higher. (+2/0) lies 4.84 eV above the valence-band top and 1.93 eV below the conduction-band bottom. It takes more than one electron at once, but there the charge +1 lies 0.08 eV higher, so near that a negative U isn't shown.", "At a charge of +2, it has 3 O at 1.77 to 1.83 Å. At a charge of +4, it has 5 O at 1.70 to 1.90 Å, and one Mg atom has moved 1.8 Å away from it. At a charge of 0, it has 2 O at 1.82 to 2.09 Å, and one O atom has moved 0.8 Å away from it.", "Formation energy, not settled: 4.33 eV with the Fermi level in mid-gap (−8.12 eV at the valence-band top and 7.24 eV at the conduction-band bottom), under the conditions of growth that favour the defect most, with a chemical potential, counted from the element at 0 K, of 0.00 eV for Si, in equilibrium with elemental Si. Under the conditions that favour it least, it costs 6.93 eV more. Where the energy is below zero, the defect would form until it had moved the Fermi level.", "At a charge of 0 the defect can capture a hole from the valence-band top, which frees 4.76 eV. Its luminescence isn't settled, since its levels aren't, so these numbers are only for information. The atoms then move, by 6.0 amu^½ Å in mass-weighted distance, and give 1.84 eV to phonons, so the emission peaks at 2.92 eV. Of that relaxation, 0.31 eV is the correction for the cell's size, mostly for the ions' polarisation beyond it. The motion and its forces are only those within the cell. By the forces that set off that motion, the phonons' mean energy is 65 meV, and so the Huang–Rhys factor is 28. That makes the band 0.81 eV wide at half its height in the cold, and 0.88 eV at 300 K. The two states' parabolas cross 1.2 eV up, which is the classical barrier to capture without light. Any error in HSE06's gap passes into these energies. This capture is at the level (+1/0), 4.76 eV above the valence-band top and 2.00 eV below the conduction-band bottom. That isn't among the levels above, since the state at a charge of +1 misses being stable by 0.08 eV where it comes nearest. In that state, with one unpaired electron and 38% of the atoms' spin on one Si, it has 2 O at 1.81 to 1.87 Å.", "At a charge of +4 and +2 at least one starting structure didn't settle, or rearranged the whole cell, and is left out. No run was made at a negative charge, since the search stops where PBEsol shows no level of the defect's own for more electrons, so such a state isn't ruled out.", "Another form of this crystal is 1 meV per atom lower, so this one may be unstable to a distortion that this supercell can't hold."]}, "run_times": {"this_property": ["Our DFT code, r²SCAN single point (80 atoms, 12 k-points): 13 s on 16 vCPUs (AMD EPYC).", "Our DFT code, HSE06 single point (80 atoms, 8 k-points): 2.8 min on 32 vCPUs (AMD EPYC).", "Our DFT code, r²SCAN single point with band energies (80 atoms, 24 k-points, bands at 4 k-points): 19 s on 16 vCPUs (AMD EPYC).", "Our DFT code, r²SCAN DFPT Γ-point phonons, permittivity and Born charges with their ground state (80 atoms, 12 k-points, further k-points of its own for the field's response): 6.1 min on 16 vCPUs (AMD EPYC).", "pydefect, finite-size charge corrections, 18 runs: 2 to 5 s each on 4 vCPUs, summing to 53 s.", "Its runs, timed or not, include those on the perfect crystal, and any on an element, but not those behind its hull of competing phases."]}}